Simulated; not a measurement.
{"formula": "ScMgNi2", "space_group": "P4/mmm", "property": "optical response and colour of a metal", "method": {"name": "r²SCAN", "program": "dft", "known_error": "In our tests on 21 metals, its reflectance near 633 nm missed the measured one by 4 percentage points in the median, but by 19 to 28 in copper, TiN and AuAl₂, and in an earlier test by 38 in VN."}, "notes": ["The spectrum is that of independent particles, without local fields or spin–orbit coupling. The free electrons' damping isn't calculated, but taken as 0.1 eV. The transitions between bands are smeared by 0.1 eV, and their lifetimes, which would smooth peaks and dips, are left out.", "A reflectance is a flat surface's at normal incidence, and the colour is that of its mirror reflection in daylight. They and ε are means over polarisations. The film is free-standing and has that mean ε, and the sunlight is AM1.5G. The sphere is far smaller than the wavelength, and a value for a range is a mean over photon energy. The dip is the lowest clear local minimum from 390 to 750 nm, and its place is only rough.", "The lowest plasmon is taken as the first energy at which ε₁ rises through zero with an ε₂ under 2, or under 5 if that zero is sharp. The strongest peak of energy loss can lie far higher. Over 8 eV ε₁ often grazes zero, so the plasmon can be many eV wide, and another zero could have counted. Its energy hasn't been tested against measurement."], "caution": "The crystal's structure or ground state is in some doubt; see the notes after the results.", "structure": {"cell": {"a": 3.117, "c": 6.065}, "sites": [["Sc", "1a", 0, 0, 0], ["Mg", "1b", 0, 0, 0.5], ["Ni", "2h", 0.5, 0.5, 0.2506]], "relaxed_in": "r²SCAN", "starting_structure": "a calculated one from the Alexandria database"}, "values": {"unscreened_plasma_energy_of_free_electrons_eV": 5.79, "least_unscreened_plasma_energy_over_polarisations_eV": 5.64, "polarisation_of_plasmon_and_onset": "none, as they are those of the mean ε", "lowest_plasmon_eV": 13.38, "interband_onset_eV": null, "reflectance_percent": {"450 nm": 41, "550 nm": 41, "633 nm": 54, "650 nm": 56}, "permittivity_at_633_nm": {"ε1": -4.3, "ε2": 9.6}, "dip_in_reflectance": {"wavelength_nm": 520, "reflectance_percent": 39}, "interband_ε2": {"0.5 eV": 46, "0.75 eV": 23, "1 eV": 22, "1.25 eV": 16, "1.5 eV": 13, "2 eV": 8.9, "3 eV": 13, "5 eV": 6.7}, "plasmonic_quality_−ε1/ε2_at_633_nm": 0.45, "colour_CIELAB": {"L*": 72, "a*": 8, "b*": 2, "C*": 8}, "sunlight_absorbed_by_an_opaque_piece_percent": 38, "daylight_through_a_10_nm_film_percent": 42, "width_of_hyperbolic_range_eV": 0.0, "absorption_of_a_small_sphere_in_water_um2_per_um3": {"400 to 700 nm": 21, "700 to 1350 nm": 6.5}, "mean_interband_ε2_from_800_to_2500_nm": 21}, "ground_state": {"method": "r²SCAN", "program": "dft", "energy_above_hull_meV_per_atom": 74, "magnetic_order": "none"}, "notes_on_the_results": {"notes": ["The free electrons' plasma energy is 5.79 eV (5.6 across c and 6.1 along c). The mean ε₁ first rises through zero at 2.24 eV, but with an ε₂ of 9.0 that is too damped to count as a plasmon. The lowest zero that is sharp, or has little loss, is the plasmon at 13.38 eV.", "Up to 8 eV, the mean ε₂ of the transitions between bands has a local peak of 15 at 3.2 eV. It is already over 1 at 0.3 eV, the lowest energy that is looked at, so no onset is given. A clear window, in which it stays under 1 just above the plasmon, is looked for only where the plasmon lies under 5 eV.", "At 633 nm, by axis, ε is −2.9 + 10i across c and −7.1 + 8.3i along c. Depending on the polarisation, it reflects 50% across c and 62% along c, a contrast of 13 points by the unrounded values.", "Between 0.5 and 5 eV, a small sphere of it in water absorbs with its most prominent peak at 2.20 eV, where its cross-section for each volume is 24 μm² per μm³ and ε is −3.3 + 7.1i for the polarisation that absorbs most. By 5 eV that cross-section has risen further, to 79. The sphere's plasmon needs ε₁ near −3.5 and a small ε₂.", "From 2.13 eV to 2.40 eV, ε₁ is negative for one polarisation and positive for another, and that is the widest of several such stretches. But to count as hyperbolic it has to be larger in size than ε₂ in both, and no such range is 0.05 eV wide. Within that stretch it comes nearest at 2.30 eV, where ε is 2.4 + 10i across c and −1.7 + 7.0i along c.", "The remaining notes are on the crystal's structure and ground state.", "Another structure of this formula, one built by analogy in space group Fm-3m, lies 9 meV per atom below the crystal."]}, "run_times": {"this_property": ["r²SCAN single point with independent-particle optics (4 atoms, 968 k-points, 484-point k-mesh for the optics, 64 bands, k·p interpolation between the k-points): 28 s on 4 vCPUs (AMD EPYC)."]}}